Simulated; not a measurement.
{"formula": "Zr3SiO8", "space_group": "I-42m", "property": "point defect", "of": {"defect": "Er on Zr's site", "site": ["Zr", "2a", 0, 0, 0]}, "method": {"name": "HSE06 supercell at one k-point, with the atoms held where r²SCAN left them after a search in PBEsol, and corrected for its size, with the 4f electrons of Er held in the core, as many as Er³⁺ has", "program": "VASP 6.6.1, with our DFT code for the band gap and the permittivities, and pydefect 0.10.1 for the correction", "known_error": "This sort of defect wasn't checked systematically, but donors' levels deeper than 0.1 eV were 0.3 eV from measured ones on average, and anion vacancies' 0.5 eV; any level at which the 4f shell of Er gains or loses an electron is missing, and so is any charge that needs one; it binds localised holes less deeply than our study in r²SCAN, by up to 2 eV in the widest gaps."}, "notes": ["The remaining notes are on the crystal's structure and ground state.", "The gap in r²SCAN is typically 20 to 30% too narrow, by our tests."], "caution": "Some of these results are doubtful; see the notes after them.", "values": {"stable_charges": null, "transition_levels": null}, "structure": {"cell": {"a": 4.966, "c": 10.455}, "sites": [["Zr", "2a", 0, 0, 0], ["Zr", "4d", 0, 0.5, 0.25], ["Si", "2b", 0, 0, 0.5], ["O", "8i", 0.1893, 0.1893, 0.1613], ["O", "8i", 0.201, 0.201, 0.4161]], "relaxed_in": "r²SCAN", "starting_structure": "a calculated one from the Open Quantum Materials Database"}, "ground_state": {"method": "r²SCAN", "program": "our DFT code", "energy_above_hull_meV_per_atom": 47, "magnetic_order": "none"}, "notes_on_the_results": {"notes": ["Charges from +1 to −1 were calculated, in a supercell of 96 atoms whose images lie 9.9 Å apart. There, at one mean-value k-point, away from Γ, VASP relaxed eight defect structures with PBEsol, and then, with r²SCAN, the best at each charge that the defect held. A relaxation stops, often at its first step in the second functional, once it is predicted to gain under 4 meV more in the first or 8 meV in the second, and that gain is counted. One that runs out of steps may have up to 50 meV left. The size correction (after Kumagai and Oba) uses a static permittivity of 16 to 24 by axis. Of two sites it is on the one that is lowest at a charge of −1, by 0.29 eV in PBEsol. Its other charges were started only there, and on another site its levels may differ.", "VASP then ran HSE06 on three of the defect's structures and on the perfect cell, with the atoms held. Those are the states that were stable in r²SCAN or might become so, and the hybrid hasn't tested any other charge. The valence-band top is the perfect cell's highest level, moved by r²SCAN's step from its k-point to the true top, and the gap of 5.7 eV is HSE06's by our DFT code.", "Its levels in HSE06 aren't settled, since not every run finished soundly.", "Counting from the valence-band top, the study from r²SCAN's energies, in the same gap, has (+1/0) unsettled at 0.55 eV; (0/−1) at 0.73 eV. That study's energy at a charge of 0 isn't plain r²SCAN's, whose self-interaction tends to spread a carrier. The trapped hole's energy is taken from its orbital, as calculated in the same structure without that carrier.", "These further numbers aren't settled. By HSE06's own states, at 0 and −1, (0/−1) lies 0.54 eV above the valence-band top."]}, "run_times": {"this_property": ["Our DFT code, r²SCAN single point (12 atoms, 75 k-points): 5 s on 4 vCPUs (Intel Xeon 6975P-C).", "Our DFT code, HSE06 single point with band energies (12 atoms, 75 k-points, bands at 4 k-points): 84 s on 16 vCPUs (AMD EPYC).", "Our DFT code, r²SCAN single point with band energies (12 atoms, 147 k-points, bands at 4 k-points): 6 s on 4 vCPUs (Intel Xeon 6975P-C).", "Our DFT code, r²SCAN DFPT Γ-point phonons, permittivity and Born charges with their ground state (12 atoms, 75 k-points, further k-points of its own for the field's response): 13 s on 16 vCPUs (AMD EPYC).", "pydefect, finite-size charge corrections, 13 runs: 2 to 5 s each on 4 vCPUs, summing to 40 s.", "Its runs, timed or not, include those on the perfect crystal, and the semilocal search for the defect's structures."]}}